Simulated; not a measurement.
{"formula": "PbHo2S4", "space_group": "Pnma", "property": "relaxed structure and formation energy", "method": {"name": "r²SCAN", "program": "Our DFT code, and our DFT code for spin–orbit coupling", "known_error": "On compounds of trivalent lanthanides with 4f in the core in our tests, it missed measured volumes by 1.5% and five formation enthalpies by 0.1 eV per atom on average. Its competing phases and elements may have used any of our builds. Put on one zero, their energies agreed within 0.13 meV per atom in nine of ten, but about one magnetic run in fifty ended in another state."}, "notes": ["A learned potential took the relaxation's first steps, and DFT finished it. No distortion of lower symmetry was looked for, except any that an order of spins or orbitals brings, so the crystal may be unstable against one.", "The values with spin–orbit coupling rest on a further run, with no atom moved. All the others leave it out. In our tests on four compounds of Pb, formation energies lay 0.12 eV per atom below measured enthalpies on average without the coupling, and 0.03 below with it.", "The hull is built from a list of measured and predicted phases of these elements, in the same method. Most of those were relaxed by a learned potential and then loosely by DFT, which in a few left the potential's cell as it was.", "A label such as Ho1 counts that element's sites, in the structure's order.", "Ho is calculated as trivalent, with its 4f electrons held in the core, so their moment and levels are left out. Its PAW file is pslibrary's, regenerated with an added f projector that was set by agreement with VASP.", "The gap in r²SCAN is usually too narrow, but the 4f levels that are left out, above all Pr's and Tb's, can really lie inside a wide gap, and make the real one narrower still.", "With spin–orbit coupling a gap in r²SCAN is usually too narrow, so it needn't be nearer the real one than the gap without."], "values": {"formation_energy_eV_per_atom": -1.908, "energy_above_hull_meV_per_atom": 0, "band_gap_eV": 2.68, "gap_is_direct": false, "least_direct_gap_eV": 2.7, "density_g_per_cm3": 6.48, "volume_Å3_per_atom": 24.37, "magnetic_order_without_4f_moments": "none", "formation_energy_with_spin_orbit_eV_per_atom": -1.868, "band_gap_with_spin_orbit_eV": 2.26, "least_direct_gap_with_spin_orbit_eV": 2.47, "dimensions_of_bonding": 3, "is_polar": false, "nearest_neighbours_Å": {"Ho–S": 2.67, "Pb–S": 2.96}, "neighbours": {"Pb": "7 S at 2.96 to 3.25 Å [1 more S at 3.61 Å]", "Ho1 and Ho2": "6 S at 2.67 to 2.78 Å [HoS₆ octahedron, angles 85 to 104°]", "S1": "3 Ho (1 at 2.69 and 2 at 2.71 Å) and 2 Pb at 3.25 Å", "S2 and S3": "3 Ho at 2.72 to 2.78 Å and 2 Pb at 3.01 to 3.11 Å", "S4": "3 Ho (2 at 2.67 and 1 at 2.73 Å) and 1 Pb at 2.96 Å"}, "shortest_distances_of_other_pairs_Å": {"Pb–Ho": 3.81, "Pb–Pb": 3.96, "Ho–Ho": 3.96}, "lowest_mixture_of_other_formulas": [{"formula": "Ho2S3", "space_group": "Ia-3", "share_of_atoms": 0.714, "formation_energy_eV_per_atom": -2.403, "structure_is_by_analogy": true}, {"formula": "PbS", "space_group": "Fm-3m", "share_of_atoms": 0.286, "formation_energy_eV_per_atom": -0.666, "structure_is_from": "the Materials Project"}], "energy_above_that_mixture_meV_per_atom": -1}, "structure": {"cell": {"a": 12.013, "b": 3.957, "c": 14.354}, "sites": [["Pb", "4c", 0.2238, 0.25, 0.1627], ["Ho", "4c", 0.0615, 0.25, 0.3911], ["Ho", "4c", 0.0833, 0.25, 0.8991], ["S", "4c", 0.0873, 0.25, 0.5772], ["S", "4c", 0.2937, 0.25, 0.8292], ["S", "4c", 0.3727, 0.25, 0.5268], ["S", "4c", 0.4842, 0.25, 0.2879]], "relaxed_in": "r²SCAN", "before_relaxation": {"source": "a calculated one from the Materials Project", "space_group": "Pnma", "cell": {"a": 12.027, "b": 3.957, "c": 14.355}, "sites": [["Pb", "4c", 0.2218, 0.25, 0.1635], ["Ho", "4c", 0.0597, 0.25, 0.3912], ["Ho", "4c", 0.0844, 0.25, 0.8994], ["S", "4c", 0.0881, 0.25, 0.5769], ["S", "4c", 0.2947, 0.25, 0.8298], ["S", "4c", 0.3734, 0.25, 0.5275], ["S", "4c", 0.483, 0.25, 0.2881]]}}, "notes_on_the_results": {"notes": ["Through its 7 S, Pb shares faces with 2 Pb and 1 Ho, edges with 4 Ho, and corners with 10 Ho. Through its 6 S, Ho1 shares a face with 1 Pb, edges with 1 Pb and 4 Ho, and corners with 6 Pb and 4 Ho (Ho–S–Ho 118 to 132°). Through its 6 S, Ho2 shares edges with 3 Pb and 4 Ho, and corners with 4 Pb and 4 Ho (Ho–S–Ho 118 to 132°).", "The formation energy is relative to fcc Pb, hcp Ho (with weak ferromagnetic 5d moments in r²SCAN; another order or stacking of that metal may lie slightly lower) and orthorhombic S₈.", "Another structure of this formula, one from the Materials Project in space group Cmc2_1, lies 3 meV per atom below the crystal, which counts as a tie, and has nearly the same volume.", "The relaxed crystal is itself among the listed phases, one from the Materials Project, and the Materials Project or the COD lists a sample in its space group.", "Formation energies here have false steps from one lanthanide to the next. The energy above the hull mostly cancels these steps. These calculations overstate the lanthanides' contraction. In our r²SCAN tests against measured cells, insulators' volumes were typically 2% too large with Pr or Nd and 1 to 2% too small with Dy to Tm, against 0.5% too large with Y, La or Lu.", "No moments survive from a start with parallel spins.", "The band gap is indirect, from Γ to a point near k = (0.06, 0.42, 0.33). The least direct gap lies at Γ. Here k is in the reciprocal axes of the conventional cell.", "The earlier builds can't add it with PAW files that hold 4f electrons in the core. The two runs' gaps are 2.24 eV with the coupling and 2.66 eV without it, and the gap that is given adds that change to the ground state's own."]}, "run_times": {"relaxation_and_ground_state": ["The learned potential PET-OMat, first guess at the structure, which DFT may not use (28 atoms): 8 s on 4 vCPUs (AMD EPYC).", "Our DFT code, r²SCAN single point (28 atoms, 12 k-points, spin-polarised): 56 s on 4 vCPUs (AMD EPYC).", "Our DFT code, r²SCAN single point (28 atoms, 56 k-points): 19 s on 16 vCPUs (AMD EPYC).", "Our DFT code, r²SCAN relaxation (28 atoms, 12 k-points, 6 steps): 20 s on 16 vCPUs (AMD EPYC).", "Our DFT code, r²SCAN single point with band energies, 2 runs (28 atoms, 12 k-points): 19 s (bands at 26 k-points) and 29 s (bands at 65 k-points) on 16 vCPUs (AMD EPYC).", "Our DFT code, r²SCAN single point with band energies (28 atoms, 12 k-points, bands at 13 k-points): 61 s on 16 vCPUs (Intel Xeon).", "Our DFT code, r²SCAN+SOC single point with band energies (28 atoms, 12 k-points, bands at 13 k-points, with a search for the band edges over many further k-points): 2.5 min on 16 vCPUs (Intel Xeon).", "Together these used 84 vCPU-minutes."]}}